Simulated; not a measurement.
{"formula": "K2PdC2", "space_group": "P-3m1", "property": "Seebeck coefficient against doping and temperature", "of": {"carriers": "holes"}, "method": {"name": "Boltzmann equation at a constant relaxation time, on HSE06's bands with spin–orbit coupling, as our own script fitted them to its levels and r²SCAN's", "program": "The DFT code and BoltzTraP2 26.3.1", "known_error": "In our only tests with gaps over 1 eV in r²SCAN, on three oxides and TiCoSb, whose gaps reach 2.2 eV, it fell short of all 14 measured coefficients, typically by a third."}, "notes": ["BoltzTraP2 interpolated the bands from 476 k-points that symmetry leaves distinct, and misses further points near the edges by about 3 meV.", "Each mass is that of one parabolic band with as many holes and the same conductivity or Seebeck coefficient.", "While one sign of carrier conducts, the coefficient depends on how the relaxation time changes with energy, and not on its length. The second set of values has scattering in proportion to the density of states, which in doped crystals missed measurements by more, nearly always falling short, and sometimes had the wrong sign.", "Doping only moves the Fermi level in the static crystal's bands, which is crude at 10²¹ per cm³. Phonon drag and polarons are left out, and whether the crystal can be so doped or so heated isn't calculated.", "The remaining notes are on the crystal's structure and ground state.", "In an intermetallic compound, boride, carbide or silicide of a transition metal, the gap in r²SCAN can be too wide as well as too narrow."], "caution": "Some of these results are doubtful; see the notes after them.", "structure": {"cell": {"a": 5.113, "c": 5.26}, "sites": [["K", "2d", "1/3", "2/3", 0.2826], ["Pd", "1a", 0, 0, 0], ["C", "2c", 0, 0, 0.38]], "relaxed_in": "r²SCAN", "starting_structure": "a calculated one from the Materials Project"}, "values": {"net_doping_per_cm3": [1e+18, 1e+19, 1e+20, 1e+21], "seebeck_coefficient_microvolt_per_K": {"300 K": [719, 521, 323, 124], "600 K": [779, 581, 382, 186], "900 K": [813, 614, 416, 218]}, "seebeck_coefficient_with_scattering_by_density_of_states_microvolt_per_K": {"300 K": [710, 512, 318, 132], "600 K": [766, 567, 369, 167], "900 K": [794, 595, 397, 197]}, "seebeck_coefficient_by_axis_microvolt_per_K": {"a": {"300 K": [668, 470, 275, 126], "600 K": [906, 709, 514, 344], "900 K": [964, 766, 568, 365]}, "c": {"300 K": [720, 522, 323, 124], "600 K": [778, 579, 381, 184], "900 K": [810, 611, 413, 214]}}, "conductivity_over_relaxation_time_1e18_per_ohm_m_s": {"300 K": [0.034, 0.34, 3.4, 33], "600 K": [0.032, 0.32, 3.2, 32], "900 K": [0.031, 0.31, 3.1, 30]}, "conductivity_over_relaxation_time_by_axis_1e18_per_ohm_m_s": {"a": {"300 K": [0.00043, 0.0043, 0.041, 0.26], "600 K": [0.00053, 0.0053, 0.053, 0.62], "900 K": [0.001, 0.01, 0.1, 1.2]}, "c": {"300 K": [0.1, 1.0, 10, 99], "600 K": [0.096, 0.96, 9.6, 94], "900 K": [0.09, 0.9, 9.0, 87]}}, "fermi_level_below_the_valence_band_top_eV": {"300 K": [-0.15, -0.09, -0.03, 0.05], "600 K": [-0.36, -0.24, -0.12, 0.02], "900 K": [-0.57, -0.39, -0.21, -0.02]}, "conductivity_mass_in_electron_masses": {"300 K": [0.83, 0.83, 0.83, 0.85], "600 K": [0.87, 0.87, 0.87, 0.89], "900 K": [0.92, 0.92, 0.92, 0.94]}, "seebeck_mass_in_electron_masses": {"300 K": [5.8, 5.8, 5.7, 4.7], "600 K": [4.6, 4.6, 4.5, 4.2], "900 K": [4.0, 4.0, 3.9, 3.7]}, "highest_power_factor_over_relaxation_time_1e10_W_per_m_K2_s": {"300 K": 57, "600 K": 110, "900 K": 140}, "doping_at_that_power_factor_per_cm3": {"300 K": 5e+20, "600 K": 1e+21, "900 K": 1e+21}, "seebeck_coefficient_at_that_power_factor_microvolt_per_K": {"300 K": 177, "600 K": 186, "900 K": 218}, "gap_of_these_bands_eV": 2.19}, "ground_state": {"method": "r²SCAN", "program": "dft", "energy_above_hull_meV_per_atom": 0, "magnetic_order": "none"}, "notes_on_the_results": {"notes": ["The bands are r²SCAN's, corrected by a fit to HSE06's own levels at 61 k-points. Near the edges the fit misses a point that is left out of it by about 3 meV, on average.", "The bands have a gap of 2.19 eV, against a gap of 1.50 eV in r²SCAN with spin–orbit coupling.", "Within 0.3 eV of their top, the valence bands have maxima at A (one valley), at K (2 valleys, 0.14 eV lower) and at A (one valley, 0.14 eV lower). Valleys with a barrier of under 15 meV between them count as one.", "The values without an axis are for grains of all orientations side by side. It can conduct under 5% as well in the plane of a and b as it does at best, so the coefficient there is of little use.", "The highest power factor is sought among the dopings of 10¹⁷ to 10²¹ per cm³ that give the coefficient the carriers' own sign, and leave the Fermi level within 0.5 eV of the gap. At 600 and 900 K it is still rising at one of those limits."]}, "run_times": {"this_property": ["r²SCAN+SOC single point with band energies, 4 runs (5 atoms, 5×5×5 k-mesh): from 6 s (bands at 55 k-points) to 11 s (bands at 255 k-points) on 16 vCPUs (AMD EPYC), summing to 34 s.", "r²SCAN+SOC single point with band energies, 2 runs (5 atoms, 5×5×5 k-mesh): 10 s (bands at 4 k-points) and 12 s (bands at 13 k-points) on 4 vCPUs (AMD EPYC).", "Gaussian-process model of a hybrid's correction to the bands, 3 runs: 2 s each on 4 vCPUs (AMD EPYC), summing to 6 s.", "HSE06+SOC single point with band energies, 2 runs (5 atoms, 4×4×4 k-mesh, light settings): 36 s (bands at 20 k-points) and 47 s (bands at 28 k-points) on 16 vCPUs (AMD EPYC).", "BoltzTraP2, band interpolation and Boltzmann transport (5 atoms, 5 bands, 476 irreducible k-points): 7 s on 4 vCPUs (AMD EPYC).", "BoltzTraP2, band interpolation and search for valleys (5 atoms, 5 bands, 476 irreducible k-points): 4 s on 4 vCPUs (AMD EPYC).", "Together these used 34 vCPU-minutes."]}}